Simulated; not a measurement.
{"reaction": "[ZnMeF]2 → 2 ZnMeF", "what": "Splitting the dimer of fluoro(methyl)zinc, in the gas", "ligands": {"Me": "methyl"}, "about": "Each species is calculated as one uncharged molecule in vacuum, in its lowest form found, whatever its form in a real solid, liquid or vapour. Molecules are chosen to fill series, and some have never been made.", "series": ["Splitting the dimer of ZnFZ, in the gas", "Splitting the dimer of ZnMeZ, in the gas"], "method": {"program": "The DFT code, in Gaussian basis sets, with all electrons and scalar relativity (X2C).", "structures": "Shapes, conformers and spins were searched with the learned potential OrbMol-v2. The lowest few of each spin were then relaxed in PBE0-D3(BJ), which also gave the harmonic vibrations. That used x2c-TZVPPall on C and H, and the energies' basis on other atoms.", "energies": "Single points on those structures, each with a search for lower electronic states, in x2c-TZVPPall (quadruple zeta from K on) with added diffuse functions, and with no counterpoise correction. Open shells are unrestricted, and so is a singlet where that lowers it. Each species has the spin that is lowest in ωB97M-V, which is the main method. ωB97M(2) is a double hybrid.", "CCSD(T)": "On restricted Hartree–Fock orbitals, in x2c-TZVPPall, plus MP2's change on going to x2c-QZVPPall with added diffuse functions. Hf to Hg instead have cc-pwCVTZ-PP and cc-pwCVQZ-PP, with core potentials. The valence is correlated, with any shells just under it, and the rest is frozen. It isn't extrapolated to a complete basis.", "thermal_terms": "An ideal gas at 1 bar, of rigid rotors with PBE0-D3(BJ)'s unscaled harmonic vibrations. The entropy of modes under about 100 cm⁻¹ is damped by Grimme's formula. Only one conformer counts, so entropies and free energies of floppy molecules are rough. All the methods share these terms, and the spin–orbit shift.", "charges_and_bond_orders": "Intrinsic charges and spin populations come from the DFT code's own form of intrinsic atomic orbitals, and bond orders are Wiberg–Mayer indices in similar orbitals.", "spin_orbit_coupling": "Only degenerate radicals' first-order lowering is counted, from their PBE0 orbitals, or for a free atom from the DFT code's built-in PBE atom."}, "check_against_measurements": "This reaction counts as unchecked, as the check had too few cases like it. On 20 measured enthalpies of splitting dimers (halides of Li, Na, K, Al, Ga, In, Sn and Fe, and Al2Me6), ωB97M-V is off by a mean of 5 kJ/mol (3.1%), and passes the marks that were set beforehand.", "check_of_the_search": "Of 139 random reactions that were searched again, with 2.5 times the effort and other random starts, 0 of 263 species and 2 of 32 saddles came out over 4 kJ/mol lower. The largest fall in a barrier was 41 kJ/mol (13%). The reaction enthalpies moved by a mean of 0.1 kJ/mol (0.04%). That leaves out 1 whose repeat hadn't ended.", "products_less_reactants": {"enthalpy_at_298_K_kJ_per_mol": {"ωB97M-V": 113.6, "PBE0-D3(BJ)": 106.4, "r²SCAN-D4": 113.9, "ωB97M(2)": 111.0, "CCSD(T)": 121.8}, "agreement": "The 5 values agree on its sign. They span 15 kJ/mol, or 14% of ωB97M-V's.", "its_parts_kJ_per_mol": {"ωB97M-V electronic energy": 117.4, "spin–orbit shift": 0.0, "PBE0-D3(BJ) zero-point energy": -1.7, "heating to 298 K": -2.1}, "PBE0-D3(BJ)_entropy_at_298_K_J_per_mol_K": 131, "ωB97M-V_Gibbs_energy_at_1_bar_kJ_per_mol": {"298 K": 75, "500 K": 44, "700 K": 14}, "D3(BJ)_dispersion's_part_of_PBE0's_value_kJ_per_mol": 6.0}, "ceilings_on_the_rate": {"method": "A rough ceiling, as no path was searched: the equilibrium constant, times the rate at which the two products would rejoin if every collision of hard spheres 5 Å across did so, and at most kT/h. A barrier to rejoining, a change of spin or the need to line up makes the real rate lower, perhaps by powers of ten. It's the forward rate alone, in the high-pressure limit, so a small molecule at a reactor's pressure can be far slower, and a surface far faster. The rates aren't checked against measurements, and an error of 10 kJ/mol changes one 8-fold at 300 °C. The methods share their entropies, whose error can be tenfold too, and isn't in the spread.", "200 °C": {"log10_of_the_rate_per_s": {"ωB97M-V": 4.1, "PBE0-D3(BJ)": 4.9, "r²SCAN-D4": 4.1, "ωB97M(2)": 4.4, "CCSD(T)": 3.2}, "spread_across_methods_in_powers_of_ten": 1.7, "in_ωB97M-V": {"set_by": "the products' parting", "ΔH_kJ_per_mol": 110, "log10_of_the_prefactor_of_exp(−ΔH/RT)_per_s": 16.3}}, "300 °C": {"log10_of_the_rate_per_s": {"ωB97M-V": 6.4, "PBE0-D3(BJ)": 7.0, "r²SCAN-D4": 6.3, "ωB97M(2)": 6.6, "CCSD(T)": 5.6}, "spread_across_methods_in_powers_of_ten": 1.4, "in_ωB97M-V": {"set_by": "the products' parting", "ΔH_kJ_per_mol": 109, "log10_of_the_prefactor_of_exp(−ΔH/RT)_per_s": 16.3}}, "400 °C": {"log10_of_the_rate_per_s": {"ωB97M-V": 7.9, "PBE0-D3(BJ)": 8.5, "r²SCAN-D4": 7.9, "ωB97M(2)": 8.1, "CCSD(T)": 7.3}, "spread_across_methods_in_powers_of_ten": 1.2, "in_ωB97M-V": {"set_by": "the products' parting", "ΔH_kJ_per_mol": 107, "log10_of_the_prefactor_of_exp(−ΔH/RT)_per_s": 16.2}}}, "species": [{"species": "[ZnMeF]2", "name": "fluoro(methyl)zinc dimer", "formula": "C2H6F2Zn2", "spin": "singlet", "starts_relaxed": {"by the learned potential": 64, "by DFT, until clearly higher": 1}, "in_PBE0-D3(BJ)": {"bonds_to_the_centre": [{"ligand": "Me", "count": 2, "distances_Å": {"Zn–C": 1.92}, "bond_order": 0.71, "relaxed_force_constant_N_per_m": 233, "ligand's_intrinsic_charge_e": -0.51}, {"ligand": "F", "count": 2, "binds": "bridging", "distances_Å": {"Zn–F": [1.942, 1.942]}, "sum_of_those_bonds'_orders": 0.3, "ligand's_intrinsic_charge_e": -0.83}], "angles_degrees": {"C–Zn–F": [140], "F–Zn–F": [80]}, "distance_between_the_centres_Å": 2.974, "bond_order_between_the_centres": 0.0, "centre's_charge_e": {"intrinsic": 1.34, "Bader": 1.1}, "dipole_moment_D": 0.0, "highest_filled_level_eV": -7.98, "orbital_gap_eV": 7.11, "zero_point_energy_kJ_per_mol": 199.0, "entropy_at_298_K_J_per_mol_K": 425, "strongest_harmonic_infrared_bands_[cm⁻¹,km/mol]": [[358, 78], [446, 188], [587, 91], [715, 76], [730, 75]], "atoms_Å": "Zn 0.000 0.000 0.000; C 0.259 -1.210 1.468; H -0.571 -1.145 2.172; H 0.337 -2.237 1.109; H 1.180 -0.963 1.998; F 0.555 0.234 -1.847; Zn -0.386 1.879 -2.273; C -0.629 3.096 -3.737; H 0.181 2.992 -4.460; H -1.572 2.888 -4.244; H -0.652 4.126 -3.379; F -0.947 1.642 -0.428"}}, {"species": "ZnMeF", "name": "fluoro(methyl)zinc", "formula": "CH3FZn", "spin": "singlet", "starts_relaxed": {"by the learned potential": 24, "by DFT, until clearly higher": 3}, "in_PBE0-D3(BJ)": {"bonds_to_the_centre": [{"ligand": "Me", "count": 1, "distances_Å": {"Zn–C": 1.899}, "bond_order": 0.71, "relaxed_force_constant_N_per_m": 249, "ligand's_intrinsic_charge_e": -0.5}, {"ligand": "F", "count": 1, "distances_Å": {"Zn–F": 1.741}, "bond_order": 0.31, "relaxed_force_constant_N_per_m": 387, "ligand's_intrinsic_charge_e": -0.81}], "angles_degrees": {"C–Zn–F": [180]}, "centre's_charge_e": {"intrinsic": 1.31, "Bader": 1.03}, "dipole_moment_D": 2.79, "highest_filled_level_eV": -8.87, "orbital_gap_eV": 8.11, "zero_point_energy_kJ_per_mol": 98.7, "entropy_at_298_K_J_per_mol_K": 278, "strongest_harmonic_infrared_bands_[cm⁻¹,km/mol]": [[152, 24], [707, 89], [732, 74], [3058, 6], [3149, 8]], "atoms_Å": "Zn 0.000 0.000 0.000; C -0.494 0.942 -1.572; H -1.550 1.215 -1.535; H -0.326 0.323 -2.454; H 0.097 1.853 -1.670; F 0.453 -0.864 1.442"}}], "notes_on_the_results": {"remarks": ["The dimer is bridged by 2 F."]}, "run_times": ["search over shapes, conformers and spins, with the learned potential OrbMol-v2, 2 runs (6 to 12 atoms): 26 to 79 s each on 4 vCPUs (AMD EPYC, Intel Xeon).", "PBE0-D3(BJ) relaxations and vibrations, in the DFT code (12 atoms): 150 s on 8 vCPUs (AMD EPYC).", "single points in four functionals, with PBE0's charges and bond orders, in the DFT code (12 atoms): 91 s on 8 vCPUs (AMD EPYC).", "PBE0-D3(BJ) relaxations and vibrations, in the DFT code (6 atoms): 60 s on 4 vCPUs (AMD EPYC).", "single points in four functionals, with PBE0's charges and bond orders, in the DFT code (6 atoms): 18 s on 4 vCPUs (AMD EPYC).", "CCSD(T) in a triple-zeta basis, and MP2 in a quadruple-zeta one, in the DFT code (12 atoms): 235 s on 16 vCPUs (AMD EPYC).", "CCSD(T) in a triple-zeta basis, and MP2 in a quadruple-zeta one, in the DFT code (6 atoms): 12 s on 8 vCPUs (AMD EPYC)."]}